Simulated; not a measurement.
{"film": "amorphous In–Ga–Zn oxide (In:Ga:Zn = 1:3:6)", "defect": "an oxygen vacancy", "method": "Plane-wave PAW DFT in VASP 6.6.1, with the potentials In_d, Ga_d_GW, Zn, O and H, at 450 eV, in a periodic amorphous cell of about 72 metal atoms, made self-consistent at the one k-point (¼, ¼, ¼). Each run begins with a rough one in PBEsol, which in a charged cell gives a BRMIX warning, as it starts from neutral atoms. Every run is a single point at a structure that r²SCAN relaxed in our DFT code, in a cell that a learned potential had quenched. A defect's structure is a minimum from a search about one site. It needn't be the lowest there, nor its charge the stable one. The cell has one defect for about 100 O, and a uniform background cancels any charge. Its O are matched to the perfect film's by the least movement, which also names any vacant site, and a distance from the defect is from the nearest of that site and its H. r²SCAN and LAK are meta-GGAs, and HSE06 is a screened hybrid. A quadrupole coupling, as NMR sees it, is C_Q = eQV_zz/h, where V_zz is the largest principal value in size of the electric field gradient at the nucleus, with the atoms at rest and no spin. η is that tensor's asymmetry, from 0 to 1, and near 1 the sign of C_Q means little. Q is 2.85783 for ²H, −25.58 for ¹⁷O, 772 for ¹¹⁵In, 107 for ⁷¹Ga and 122 for ⁶⁷Zn, in mb (Pyykkö, Mol. Phys. 116, 1328, 2018), the last good to 8%. The cores are frozen, so their polarisation is left out. The atoms described are any H, any hydroxyl's O, the nearest metal to any H on metal and, where electrons are trapped, the nearby metal or pair of metals whose spheres gain most s electrons in r²SCAN. Beside an H, those must also match the metals that hold the electrons in our DFT code. If that leaves no O or no metal, the most changed one is added, which is that within 4 Å whose 1s level the defect moves most, up or down. In, Ga and Zn count as bonded to O within 2.65, 2.35 and 2.5 Å, and to H within 2.45, 2.2 and 2.25, and H to O within 1.3.", "film's_making": "The film is modelled by 8 cubic, periodic and stoichiometric cells of 154 atoms, with no surface and no hydrogen of their own. A learned potential cooled each from a melt, at 10 K/ps from 1,900 to 700 K, at no pressure. r²SCAN relaxed the cells to zero pressure, though a cube keeps a shear stress of about 1 GPa, and aged them: it put a vacancy (neutral, and +2) or a proton at each O, or a hydride beside each metal atom, relaxed, undid that and relaxed again, and kept any form that was over 0.04 eV lower with no O–O or metal–metal bond. A wider search can still find lower ones. A sputtered or ALD film isn't made so, and its structure may differ.", "known_errors": "Against PySCF's r²SCAN with all electrons in 11 small molecules, the gradients at In, Ga and Zn were on average 10 to 12% too small with the usual potentials, and 2 to 4% with semicore ones, which free the next s and p shells. With either they were about 4% too small at O, and 3% too large at H. In four cells of amorphous InGaZnO₄, semicore potentials raised In's by 10%, Ga's by 9% and Zn's by 4%. No value here is corrected for that. In five defects' cells with the usual potentials, a cutoff of 600 eV or four k-points moved an element's in r²SCAN by under 1% on average. No larger cell was tried, and no second code has repeated a film.", "lab_check": "Against seven measured couplings of Zn, Ga and O in crystalline oxides and hydroxides, r²SCAN's median miss was 20%, which misses our bar of 15%, LAK's 20% and HSE06's 18%. r²SCAN's were 20 to 26% too small at three Ga, 43% at the one Zn, and up to 17% too large at three O. With semicore potentials, which we tried afterwards, its median miss was 18%. We found none at In or H, or in a film.", "series": "Quadrupole couplings: oxygen vacancies in amorphous In–Ga–Zn oxide (In:Ga:Zn = 1:3:6)", "cell": {"name": "cell 7, site 91", "atoms_with_no_defect": "In7 Ga21 Zn42 O84", "side_Å": 12.59, "film's_density_g/cm³": 5.44}, "charge": "0", "metals_about_the_vacant_site_in_the_perfect_film": "Zn4", "atoms_within_4_Å_of_the_defect_or_described_below,_by_their_numbers_in_this_cell,_xyz_in_Å": "the vacant site: 0.00 0.00 0.00; Zn 63: 0.41 1.14 -1.09; Zn 67: 0.91 0.70 1.38; Zn 41: -1.82 0.38 0.25; Zn 48: 0.90 -1.83 -1.69; O 148: 2.11 -0.75 1.76; O 80: -0.24 0.71 -2.90; O 145: 2.52 -0.98 -1.36; O 77: -2.75 -0.72 -1.28; O 109: -2.49 -0.54 1.87; O 100: -0.42 2.95 -1.27; O 111: -0.79 -2.04 -2.43; O 83: -2.55 2.18 0.23; O 99: 0.19 1.01 3.25; Ga 11: -1.73 -0.40 -2.97; Zn 69: 3.24 -1.37 0.39; O 129: 2.20 2.05 -1.91; O 79: 2.33 2.28 1.59; Zn 52: 3.07 2.45 -0.21", "about_this_form": ["Zn 48 gains under 0.2 e of Bader charge in our DFT code's r²SCAN, or a tenth of the two trapped electrons, so it isn't counted as sharing them."], "nuclei": [{"nucleus": "¹⁷O of atom 111", "is": "the most changed O within 4 Å", "neighbours_(and_how_many_O_each_metal_has)": "Zn at 1.85 Å (3 O), Ga at 1.96 Å (5 O), Zn at 1.98 Å (4 O), Zn at 2.10 Å (4 O)", "from_the_defect_Å": 3.27, "in_the_perfect_film": "Zn at 1.92 Å (4 O), Ga at 1.94 Å (5 O), Zn at 1.96 Å (4 O), Zn at 2.09 Å (4 O)", "moved_from_there_Å": 0.11, "in_the_perfect_film_in_r²SCAN": {"C_Q_MHz": 2.37, "η": 0.21}, "C_Q_MHz": {"r²SCAN": 1.47, "LAK": 1.33, "HSE06": 1.54}, "η": {"r²SCAN": 0.81, "LAK": 0.95, "HSE06": 0.71}}, {"nucleus": "⁶⁷Zn of atom 48", "is": "a metal that gains s electrons but holds little of the trapped ones", "neighbours": "O at 1.85, 1.85 and 1.99 Å; nearest metal Ga at 2.83 Å", "from_the_defect_Å": 2.65, "in_the_perfect_film": "O at 1.92, 1.93, 2.05 and 2.11 Å; nearest metal Zn at 2.82 Å", "moved_from_there_Å": 0.61, "s_electrons_gained_in_r²SCAN": 0.07, "in_the_perfect_film_in_r²SCAN": {"C_Q_MHz": 28.0, "η": 0.89}, "C_Q_MHz": {"r²SCAN": 49.1, "LAK": 49.7, "HSE06": 50.1}, "η": {"r²SCAN": 0.83, "LAK": 0.81, "HSE06": 0.89}}, {"nucleus": "⁶⁷Zn of atom 63", "is": "a metal with a share of the trapped electrons", "neighbours": "O at 1.96, 2.00 and 2.17 Å; nearest metal Zn at 2.57 Å", "from_the_defect_Å": 1.63, "in_the_perfect_film": "O at 1.93, 1.94, 1.99 and 2.00 Å; nearest metal Zn at 2.83 Å", "moved_from_there_Å": 0.37, "s_electrons_gained_in_r²SCAN": 0.07, "in_the_perfect_film_in_r²SCAN": {"C_Q_MHz": -14.4, "η": 0.68}, "C_Q_MHz": {"r²SCAN": 20.0, "LAK": 20.5, "HSE06": 20.6}, "η": {"r²SCAN": 0.79, "LAK": 0.84, "HSE06": 0.89}}], "other_atoms_within_4_Å": {"columns": "the atom (and its neighbours), its distance from the defect in Å, C_Q in MHz in the perfect film in r²SCAN, the same here in r²SCAN, LAK and HSE06, and η here in r²SCAN", "rows": ["Zn 67 (3 O, was 4 O) 1.80 15.4 16.9 17.5 17.6 0.72", "Zn 41 (3 O, was 4 O) 1.88 9.4 -13.1 -12.9 -13.2 0.74", "O 148 (InZn2) 2.85 4.46 4.81 4.33 5.12 0.50", "O 80 (GaZn3) 2.99 3.08 4.07 3.93 4.15 0.40", "O 145 (GaZn2) 3.03 4.00 4.63 4.45 4.77 0.02", "O 77 (Ga2Zn2) 3.11 3.46 3.58 3.48 3.64 0.83", "O 109 (InGaZn) 3.16 5.49 5.57 5.05 5.84 0.39", "O 100 (InZn3) 3.24 -1.28 -1.00 -0.96 -1.07 0.79", "O 83 (GaZn2) 3.36 5.05 4.93 4.56 5.11 0.53", "O 99 (InZn3) 3.40 1.16 1.71 1.64 1.76 0.39", "Ga 11 (5 O) 3.46 -7.9 -7.3 -7.3 -7.7 0.80", "Zn 69 (4 O) 3.54 18.4 19.0 19.2 19.5 0.41", "O 129 (InGaZn2) 3.57 -3.51 -3.62 -3.47 -3.74 0.65", "O 79 (GaZn3) 3.63 1.19 1.44 1.39 1.52 0.34", "Zn 52 (4 O) 3.93 27.8 28.8 29.3 29.2 0.18"]}, "run_times": ["r²SCAN ground state, with core levels and field gradients, in VASP, 2 runs (153 to 154 atoms): 504 to 561 s each on 16 vCPUs (AMD EPYC).", "LAK ground state, with core levels and field gradients, in VASP (153 atoms): 695 s on 16 vCPUs (Intel Xeon).", "HSE06 ground state, with core levels and field gradients, in VASP (153 atoms): 2,527 s on 16 vCPUs (AMD EPYC)."]}